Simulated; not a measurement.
{"formula": "CrGa", "space_group": "R-3m", "property": "surface energy and work function", "of": {"face": "(1 0 -1 1)", "terminations": ["Cr2Ga, with 3 Cr at 0.17 Å beneath it as cut", "Cr, with 2 Ga at 0.43 Å beneath it as cut"]}, "method": {"name": "r²SCAN on a slab", "program": "dft", "known_error": "In our r²SCAN tests on four faces of Fe and Ni, work functions were 0.25 to 1.0 eV too low, and Fe's mean surface energy matched measurement; other magnets' are untested."}, "notes": ["The slab was started in the crystal's magnetic order, and no other was tried at the face.", "The surface stress is rough: in our test on one face of a metal, it went from 0.8 to 1.9 N/m with the mesh and the thickness.", "The moments are sizes, for each element's outermost atoms, however deep those lie. Each is within a sphere whose radius is about 0.4 of its atom's shortest bond, so a change in that bond at the face changes the value by that alone.", "The slab's two sides differ, so its energy and stress are their means, and any pair of numbers is in the order of the terminations.", "The slab is bare and stoichiometric. A learned potential (PET-OMat) chose its cut and starting positions, from which r²SCAN relaxed it, with its middle held. A reconstruction may have been missed, and no other thickness was tried.", "The remaining notes are on the crystal's structure and ground state.", "A real form can lie above another if it is made at high pressure or temperature. DFT can also misrank two forms, as r²SCAN puts rutile above anatase, and hcp Co above bcc.", "r²SCAN puts the magnetic metals Cr, Fe and Co too low in energy beside many of their compounds, so one that has been made can seem unstable, most of all where that element is among its competing phases.", "r²SCAN can give a metal moments that are too large, or that the real one lacks, and can choose the wrong order.", "r²SCAN's large moments on Cr made several metals' volumes over 5% too large in our tests."], "values": {"mean_surface_energy_J_per_m2": 1.33, "work_function_eV": [4.08, 4.38], "mean_tensile_surface_stress_averaged_over_directions_N_per_m": 1.1, "outer_atoms_move_out_from_slab_middle_A": [{"Cr": -0.14, "Ga": 0.03}, {"Cr": -0.18}], "moment_within_spheres_of_topmost_atoms_μB": [{"Cr": 3.49}, {"Cr": 3.73}], "their_moment_within_spheres_in_the_crystal_μB": [{"Cr": 2.95}, {"Cr": 3.03}]}, "structure": {"cell": {"a": 12.985, "c": 7.963}, "sites": [["Cr", "3a", 0, 0, 0], ["Cr", "18h", 0.0744, 0.9256, 0.2527], ["Cr", "18h", 0.1196, 0.8804, 0.5779], ["Ga", "3b", 0, 0, 0.5], ["Ga", "18f", 0.3814, 0, 0], ["Ga", "18h", 0.115, 0.885, 0.9229]], "relaxed_in": "r²SCAN", "starting_structure": "a calculated one from the Materials Project", "slab": {"atoms": 52, "thickness_A": 13.0, "surface_cell": {"a": 7.95, "b": 7.95, "gamma": 109.4}}}, "ground_state": {"method": "r²SCAN", "program": "dft", "energy_above_hull_meV_per_atom": 59, "magnetic_order": "ferrimagnetic"}, "notes_on_the_results": {"notes": ["The cut breaks 25.2 Cr–Ga (2.58 to 2.78 Å), 13.4 Ga–Ga (2.86 to 3.27 Å) and 11.7 Cr–Cr (2.62 to 2.90 Å) bonds per nm², for the two new faces together.", "Another cut of this face gives 1.43 J/m², as the mean of its two sides.", "The remaining notes are on the crystal's structure and ground state.", "The crystal lies 59 meV per atom above another structure of this formula, one built by analogy with a form of MnGa, in space group P4/mmm."]}, "run_times": {"this_property": ["The learned potential PET-OMat, first guess at the structure, which DFT may not use (26 atoms): 8 s on 4 vCPUs (Intel Xeon).", "The learned potential PET-OMat, screening and relaxations of candidate slabs, 3 runs (at most 96 atoms): from 52 s (1 face) to 2.2 min (6 faces) on 16 vCPUs, summing to 4.3 min.", "r²SCAN relaxation in a fixed cell, 5 runs (spin-polarised, cell with vacuum): from 2.0 min (52 atoms, 25 k-points, 5 steps) to 8.8 min (78 atoms, 16 k-points, 6 steps) on 16 vCPUs (AMD EPYC), summing to 21 min.", "r²SCAN single point, 8 runs (spin-polarised): from 90 s (26 atoms, 490 k-points) to 5.2 min (78 atoms, 36 k-points, cell with vacuum) on 16 vCPUs, summing to 24 min.", "Together these used 13 vCPU-hours.", "These runs were for 5 cuts of its faces together."]}}